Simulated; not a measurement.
{"formula": "Cd4TeSe2S", "space_group": "I-42m", "property": "refractive index and optical absorption", "method": {"name": "r²SCAN+rVV10 by independent particles, moved to HSE06's gap, without excitons, local fields, phonons or spin–orbit coupling", "program": "dft", "known_error": "In our tests on 54 crystals with direct gaps over 1.2 eV, it missed the refractive index measured below the gap by 3% on average, while Abbe numbers were about a quarter too high, and absorption near the edge was often only half the measured."}, "notes": ["The onsets share the error of HSE06's gap. In our tests on 150 semiconductors to which it gave 1 to 4 eV, HSE06 missed the measured gap by 0.3 eV on average, and was up to about 1 eV too narrow in ionic ones.", "The remaining notes are on the crystal's structure and ground state.", "Without spin–orbit coupling, a narrow gap in r²SCAN+rVV10 of a compound of Sb, Te, Hg or Tl can be too wide as well as too narrow.", "With spin–orbit coupling a gap in r²SCAN+rVV10 is usually too narrow, so it needn't be nearer the real one than the gap without."], "caution": "Some of these results are doubtful; see the notes after them.", "structure": {"cell": {"a": 6.147, "c": 12.244}, "sites": [["Cd", "8i", 0.2318, 0.2318, 0.3734], ["Te", "2a", 0, 0, 0], ["Se", "4d", 0, 0.5, 0.25], ["S", "2b", 0, 0, 0.5]], "relaxed_in": "r²SCAN+rVV10", "starting_structure": "a calculated one from the Alexandria database"}, "values": {"refractive_index_at_long_wavelengths": 2.51, "electronic_permittivity": 6.29, "refractive_index_at_589_nm": 2.74, "refractive_index_at_589_nm_by_polarisation": {"across c": 2.74, "along c": 2.73}, "birefringence_at_long_wavelengths": 0.005, "birefringence_at_589_nm": 0.014, "abbe_number": null, "onset_of_direct_absorption_at_1_per_μm_eV": 1.63, "onset_above_band_gap_eV": 0.07, "onset_of_direct_absorption_at_10_per_μm_eV": 2.94, "direct_absorption_at_589_nm_per_μm": 5.1, "efficiency_of_an_ideal_solar_cell_0.5_μm_thick_by_direct_absorption_percent": 28.6}, "ground_state": {"method": "r²SCAN+rVV10", "program": "dft", "energy_above_hull_meV_per_atom": 11, "magnetic_order": "none"}, "notes_on_the_results": {"notes": ["Every transition is moved up by 0.48 eV, which makes the least direct gap 1.56 eV, as in HSE06. That is also its band gap.", "The transition across r²SCAN+rVV10's least direct gap, at Γ, is allowed: its Kane energy 2|p|²/m is 3.3 eV, as a mean over polarisations (0.00 across c and 9.9 along c). Another strong transition lies only 0.07 eV higher, and isn't counted.", "The polarisations' onsets lie close together: their spread, from where one reaches 1 per μm to where all do, is 0.07 eV.", "Up to 9 eV, the mean ε₂, smoothed, has peaks of 10 at 6.0 eV and 7.4 at 7.4 eV.", "Light of 589 nm lies above the direct gap, so the index there is the real part of a complex one, which we haven't tested and which can change fast with the wavelength. The mean index doesn't rise from 656 nm to 486, where it is 2.76 and 2.74, so it has no Abbe number.", "Sunlight (AM1.5G) offers 27.0 mA/cm² above the band gap of 1.56 eV, of which a film 500 nm thick on a mirror, with no reflection at its front, absorbs 24.7. With only the radiative loss of a perfect absorber with that gap, a film's efficiency would be 28.6%.", "Spin–orbit coupling, which is left out, narrows the least direct gap by 0.14 eV, and may move the onsets by as much."]}, "run_times": {"this_property": ["HSE06 single point (8 atoms, 75 k-points): 24 s on 16 vCPUs (AMD EPYC).", "r²SCAN+rVV10 single point with independent-particle optics, 2 runs (8 atoms, 75 k-points): 21 s (1 k-point for the optics, 14 empty bands) and 92 s (42 empty bands) on 4 vCPUs (AMD EPYC).", "Together these used 14 vCPU-minutes."]}}